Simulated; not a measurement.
{"formula": "MgNi3Sn2", "space_group": "P6/mmm", "property": "relaxed structure and formation energy", "method": {"name": "r²SCAN", "program": "dft", "known_error": "On alloys and other crystals with few anions or none in our tests, it missed measured formation enthalpies by 0.05 eV per atom and volumes by 1.5% on average. Its competing phases and elements may have used any of our builds. Put on one zero, their energies agreed within 0.13 meV per atom in nine of ten, but about one magnetic run in fifty ended in another state."}, "notes": ["The values with spin–orbit coupling rest on a further run, with no atom moved. All the others leave it out.", "The hull is built from a list of measured and predicted phases of these elements, in the same method. Most of those were relaxed by a learned potential and then loosely by DFT, which in a few left the potential's cell as it was.", "In our tests the cohesive energies of 22 transition metals missed by 0.4 eV per atom on average, and a compound carries its elements' errors in proportion.", "The states at the Fermi level are averaged over about 0.1 eV.", "The formation energy is relative to hcp Mg, ferromagnetic fcc Ni and grey Sn.", "Our list of phases has no other structure of this formula, so none was compared.", "r²SCAN puts grey tin, the reference for Sn, about 0.1 eV per atom too far below white tin, the metal (against the real difference in Mehl et al., arXiv:2010.07168). So a metal's formation energy can be about 0.1 eV too high for each Sn atom, as our fit to measured intermetallics also finds, with a wide scatter. That changes its energy above the hull only where elemental Sn is a competing phase."], "values": {"formation_energy_eV_per_atom": -0.018, "energy_above_hull_meV_per_atom": 234, "cohesive_energy_eV_per_atom": 3.72, "band_gap_eV": 0.0, "states_at_fermi_level_per_eV_per_atom": 0.65, "unenhanced_sommerfeld_coefficient_mJ_per_K2_per_mol_of_atoms": 1.54, "density_g_per_cm3": 7.25, "volume_Å3_per_atom": 16.72, "magnetic_order": "none", "formation_energy_with_spin_orbit_eV_per_atom": -0.017, "band_gap_with_spin_orbit_eV": 0.0, "states_at_fermi_level_with_spin_orbit_per_eV_per_atom": 0.65, "dimensions_of_bonding": 3, "is_polar": false, "nearest_neighbours_Å": {"Ni–Sn": 2.54, "Mg–Sn": 3.1}, "neighbours": {"Mg": "6 Sn at 3.10 Å and 12 Ni at 3.35 Å", "Ni": "4 Sn at 2.54 Å, 4 Ni at 2.68 Å and 4 Mg at 3.35 Å", "Sn": "6 Ni at 2.54 Å, 3 Mg at 3.10 Å and 3 Sn at 3.10 Å"}, "lowest_mixture_of_other_formulas": [{"formula": "Mg2Ni3Sn2", "space_group": "R3m", "share_of_atoms": 0.583, "formation_energy_eV_per_atom": -0.277, "structure_is_from": "OQMD"}, {"formula": "Ni3Sn2", "space_group": "Pnma", "share_of_atoms": 0.417, "formation_energy_eV_per_atom": -0.215, "structure_is_from": "the Materials Project"}], "energy_above_that_mixture_meV_per_atom": 234}, "structure": {"cell": {"a": 5.364, "c": 4.026}, "sites": [["Mg", "1a", 0, 0, 0], ["Ni", "3g", 0.5, 0, 0.5], ["Sn", "2c", "1/3", "2/3", 0]], "relaxed_in": "r²SCAN", "before_relaxation": {"source": "a guess, made by putting other elements into a known structure and scaling its cell", "space_group": "P6/mmm", "cell": {"a": 5.528, "c": 3.828}, "sites": [["Mg", "1a", 0, 0, 0], ["Ni", "3g", 0.5, 0, 0.5], ["Sn", "2c", "1/3", "2/3", 0]]}}, "notes_on_the_results": {"notes": ["DFT reaches this structure both by itself and after a learned potential has taken the relaxation's first steps. No distortion of lower symmetry was looked for, except any that an order of spins or orbitals brings, so the crystal may be unstable against one.", "Weak moments appear on a coarse mesh of k-points, but not on the finest."]}, "run_times": {"relaxation_and_ground_state": ["The learned potential PET-OMat, first guess at the structure, which DFT may not use (6 atoms): 11 s on 4 vCPUs (AMD EPYC).", "r²SCAN single point, 15 runs: from 4 s (6 atoms, 441 k-points, light settings) to 23 s (6 atoms, 972 k-points, spin-polarised) on 4 vCPUs (AMD EPYC), summing to 2.5 min.", "r²SCAN single point, 3 runs (12 atoms, spin-polarised, light settings): from 7 s (245 k-points) to 13 s (216 k-points) on 16 vCPUs (AMD EPYC), summing to 32 s.", "r²SCAN relaxation, 3 runs (6 atoms): from 5 s (175 k-points, 5 steps) to 15 s (972 k-points, 4 steps) on 4 vCPUs (AMD EPYC), summing to 32 s.", "r²SCAN single point with band energies (6 atoms, 640 k-points, bands at 171 k-points): 9 s on 4 vCPUs (AMD EPYC).", "r²SCAN single point with density of states (6 atoms, 252 k-points, 2,016-point k-mesh for the density of states): 11 s on 4 vCPUs (AMD EPYC).", "r²SCAN+SOC single point with density of states (6 atoms, 252 k-points, 2,016-point k-mesh for the density of states): 16 s on 16 vCPUs (AMD EPYC).", "Together these used 27 vCPU-minutes."]}}